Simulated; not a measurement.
{"formula": "ZrNiPdAl", "space_group": "P-3m1", "property": "plasma frequency and Fermi velocity", "method": {"name": "r²SCAN", "program": "The DFT code and BoltzTraP2 26.3.1", "known_error": "In our tests on 28 metals, its plasma frequencies missed the measured ones by 13% in the median and were mostly too high, most of all in the magnets Fe and FeSn, at 1.7 and 2.6 times the measured."}, "notes": ["BoltzTraP2 interpolated the bands from 198 irreducible k-points. The sums over the Fermi surface are at 300 K, without spin–orbit coupling. The plasma frequency is Drude's, unscreened. All electrons are taken to have one mean free path λ, which isn't calculated. Correlations that make electrons heavier are left out."], "values": {"plasma_frequency_eV": 4.23, "rms_fermi_velocity_1e5_m_per_s": 4.14, "resistivity_times_mean_free_path_1e-16_ohm_m2": 12.2, "lowest_plasma_frequency_eV": 3.38, "highest_plasma_frequency_eV": 4.59, "resistivity_times_mean_free_path_along_best_axis_1e-16_ohm_m2": 10.7, "resistivity_times_mean_free_path_along_worst_axis_1e-16_ohm_m2": 17.2}, "structure": {"cell": {"a": 4.173, "c": 8.381}, "sites": [["Zr", "2d", "1/3", "2/3", 0.2318], ["Ni", "2d", "1/3", "2/3", 0.9214], ["Pd", "2d", "1/3", "2/3", 0.5924], ["Al", "1a", 0, 0, 0], ["Al", "1b", 0, 0, 0.5]], "relaxed_in": "r²SCAN", "starting_structure": "a calculated one from the Open Quantum Materials Database"}, "ground_state": {"method": "r²SCAN", "program": "dft", "energy_above_hull_meV_per_atom": 9, "magnetic_order": "none"}, "notes_on_the_results": {"notes": ["The plasma frequency is 4.59 eV in the ab plane and 3.38 along c, with a root mean square of 4.23. On their own k-mesh, these sums have 0.63 states per eV and atom at the Fermi level.", "The resistivity times λ is 10.7 × 10⁻¹⁶ Ω m² in the ab plane and 17.2 along c, with a harmonic mean of 12.2."]}, "run_times": {"this_property": ["r²SCAN single point with band energies (8 atoms, 450 k-points, bands at 84 k-points): 18 s on 4 vCPUs (AMD EPYC).", "r²SCAN single point with band energies, 2 runs (8 atoms, 450 k-points): 8 s (bands at 198 k-points) and 14 s (bands at 320 k-points) on 16 vCPUs (AMD EPYC).", "BoltzTraP2, band interpolation and Boltzmann transport, 2 runs (8 atoms, 5 bands): 5 s (84 irreducible k-points) and 6 s (198 irreducible k-points) on 4 vCPUs (Intel Xeon).", "Together these used 7.8 vCPU-minutes."]}}